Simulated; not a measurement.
{"material": "YGaO₃/KSbO₃ on SrTiO₃(001)", "family": "junctions of perovskite oxides", "design": {"substrate": "SrTiO3", "face": "001", "first": "YGaO3", "second": "KSbO3"}, "method": "PAW at 520 eV. Each layer is relaxed in r²SCAN as a strained bulk crystal. Its band edges are those of a dielectric-dependent hybrid, which is PBE0 with its share of exact exchange set once to the inverse of the layer's electronic permittivity in r²SCAN. r²SCAN adds the shifts from a finer k-mesh and from spin–orbit coupling. The potentials at the atoms of an r²SCAN superlattice line up the two layers, whose middles are held while the interfaces relax, and the barriers are the mean of its two interfaces'.", "check_against_measurements": {"summary": "The barrier for holes was compared with five measured junctions (Schafranek et al., 2011; Treske et al., 2015; Baniecki et al., 2017; Kim et al., 2019; Hoffmann et al., 2026), which are too few for a verdict. Two of the five are photoemission values that their authors think 0.3 and 0.4 eV too small, and two more junctions were left out since laboratories disagree. Its mean error was 0.58 eV in a value, more than the measured values' mean size of 0.34 eV, and 0.43 eV in a change between two junctions, which beats predicting no change (0.73 eV) only through one of the five. Two barriers calculated as 1.1 eV were measured as 0.16 and 0.30 eV, and one calculated as −0.54 eV as 0.15 eV. HSE06, which hadn't been chosen beforehand, did better on the same five, with 0.37 eV in a value and 0.16 eV in a change. The barrier for electrons did worse than predicting no change, with a mean error of 1.2 eV on six junctions, whose values were derived from valence offsets and gaps, or from tunnelling fits that their authors call underestimates (Kim et al., 2017 and 2019; Cho et al., 2021). Alloys and the gaps are unchecked.", "properties": {"barrier for holes": {"bar": "missed, with too few cases, an error in a change of 0.43 eV, against a bar of 0.35 and 0.73 for predicting no change, and an error in a value of 0.58 eV, against a bar of 0.17", "least_change_taken_as_resolved": "0.75 eV"}}, "failed": {"barrier for electrons": "an error in a change of 0.83 eV, against a bar of 0.13 and 0.27 for predicting no change"}}, "no_result": "The superlattice has next to no gap in r²SCAN, so electrons cross between its layers, and its potential doesn't give the offsets.", "run_times": ["r²SCAN relaxation of a strained layer in the DFT code, 4 runs (20 atoms): 24 to 76 s each on 16 vCPUs (AMD EPYC).", "r²SCAN bands and permittivity of a strained layer in the DFT code, 2 runs (20 atoms): 62 to 67 s each on 16 vCPUs (AMD EPYC).", "r²SCAN, HSE06, dielectric-dependent hybrid and spin–orbit levels of a strained layer in the DFT code, 2 runs (20 atoms): 82 to 241 s each on 16 vCPUs (AMD EPYC, Intel Xeon).", "r²SCAN relaxation of the superlattice (120 atoms): 1,360 s on 16 vCPUs (Intel Xeon)."]}